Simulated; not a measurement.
{"property": "binding energies and charge levels of a defect pair", "host": "wurtzite ZnO", "formula": "ZnO", "space_group": "P6_3mc", "defect": "Ga on a site of Zn next to Na on a site of Zn", "symbol": "Ga_Zn–Na_Zn", "method": "The defects' values and the gaps are calculated by DFT, and not measured. The main ones are the hybrid HSE06's, with PBE0's and r²SCAN's beside them where those were obtained. The program is the DFT code, a plane-wave PAW code, at 420 eV, with one mean-value k-point in each supercell. In every functional the cell is held at r²SCAN's lattice, and the host's sites and the distances between them are r²SCAN's. At each charge r²SCAN relaxed many starts in the small cell (sites, bonds made or broken, spins and random moves), and the best of those in the main cell. HSE06 then relaxed the best few at the charges that might be stable, with further starts where a carrier might settle on one atom. PBE0, whose gap is wider, relaxed HSE06's lowest states again. Charged cells have Kumagai and Oba's correction (Phys. Rev. B 89, 195205), by our own code, with the static permittivity. Band edges are the perfect crystal's in the same functional, a hybrid's from a coarse mesh plus r²SCAN's change to a fine one, and they aren't shifted to the measured gap. As a check of the size, r²SCAN's lowest structures were relaxed again in the large cell. There is no spin–orbit coupling, dispersion term or vibrational energy. Each run's spin is collinear and fixed. Open shells with no net spin were tried only on dangling bonds in a covalent crystal, or where some moments had turned over by themselves. Holes on separate anions were mostly tried only with parallel spins, so their net spin is undecided.", "known_error": "Against 60 measured levels of pairs, most of them in Si and none a deep one in an oxide, this method's HSE06 missed by 0.09 eV on average and by at most 0.42, so close levels or spins may be in the wrong order, and 14 of the 60 came out metastable or at or beyond a band's edge. Against 18 measured binding energies HSE06 missed by 0.21 eV on average and by at most 0.74, nearly always binding too strongly. Other functionals' values weren't checked against measurements. Levels in wide-gap oxides and nitrides are probably less sure, since they move with the share of exact exchange. The large cell moved about 95% of r²SCAN's levels and bindings by 0.09 eV or less, though it tends to move a layered host's further. Searching 61 defects again, with three times the random moves, found a lower state in HSE06 for 5 of them, by 0.2 to 0.5 eV, and at 7 of 183 stable charges.", "definitions": "The two parts are nearest neighbours of their kinds of site, and an interstitial lies beside its partner or on an atom beside it. A binding energy is the separate parts' energy less the pair's, so it's positive where they attract. At a fixed charge the parts share it in the cheapest way that their counted states allow, which may leave a hole (h⁺) or an electron (e⁻) to the crystal. At a given Fermi level each has its own stable charge, and electrons come and go at that level. A neutral defect is the lowest of its neutral state and its charged ones with their carriers given to the crystal, at the band's edge or self-trapped. Each charge has the lowest sites, shape and spin that were found for it, so a level may join states on unlike sites. Levels are thermodynamic. Stable charges, structures and unlabelled values are HSE06's. A level at or just beyond an edge is of a localised state, and may lie inside the real gap, above all where HSE06's is too narrow. Another functional's values are for the same charges, from its own valence band, and may lie outside its own gap. They're left out where no such state was obtained in it, or its lowest isn't counted. A state isn't counted if a carrier has over 30% of its weight spread on the far half of the atoms, so shallow, hydrogen-like levels are missing, and such a donor or acceptor shows as charged across the gap. Nor is one in which the host breaks down at an extreme charge, by joining its anions with more holes than the parts bring or by further atoms leaving their sites, though most that have a milder charge's shape do count, as do most pairs with v_O at +2. Such states weren't searched in full. A state's energy is its cell's less the perfect cell's, with its electrons exchanged at the valence band's top and no reservoir for its atoms. Its nearest atoms are in Å from its middle. An atom's moment is the spin in its share of the cell, which can be a neighbour's dangling bond's. A small v is a vacancy.", "notes_with_values_in_HSE06_unless_they_name_another_method": ["Some of these results are doubtful; see the notes after them."], "band_gap_eV": {"HSE06": 2.53, "PBE0": 3.21, "r2SCAN": 1.24}, "binding_energies": {"at_fixed_charge": [{"reaction": "Ga_Zn(+1) + Na_Zn(-1) → Ga_Zn–Na_Zn(0)", "binding_eV": {"HSE06": 0.56, "PBE0": 0.56, "r2SCAN": 0.54, "r2SCAN_in_the_large_cell": 0.53}}], "by_fermi_level_in_HSE06": [{"fermi_level": "the valence band's top", "reaction": "Ga_Zn(+1) + Na_Zn(-1) → Ga_Zn–Na_Zn(0)", "binding_eV": {"HSE06": 0.56}}, {"fermi_level": "mid-gap", "reaction": "Ga_Zn(+1) + Na_Zn(-1) → Ga_Zn–Na_Zn(0)", "binding_eV": {"HSE06": 0.56}}, {"fermi_level": "the conduction band's bottom", "reaction": "Ga_Zn(+1) + Na_Zn(-1) → Ga_Zn–Na_Zn(0)", "binding_eV": {"HSE06": 0.56}}], "between_neutral_defects_in_HSE06": {"binding_eV": {"HSE06": 3.09}, "with_their_carriers_in_the_crystal": ["Ga_Zn(+1)", "Na_Zn(-1)"]}, "further_apart_in_r2SCAN": {"charge": 0, "about": "Some pairings beyond nearest neighbours, on the nearest pair's kinds of site, each relaxed once at its spin, with no search. A negative energy means that it's bound more strongly.", "pairings": [{"sites_apart_Å": 4.56, "energy_above_the_nearest_pair_eV": {"r2SCAN": 0.19}}, {"sites_apart_Å": 4.56, "energy_above_the_nearest_pair_eV": {"r2SCAN": 0.2}}, {"sites_apart_Å": 4.56, "energy_above_the_nearest_pair_eV": {"r2SCAN": 0.21}}, {"sites_apart_Å": 4.56, "energy_above_the_nearest_pair_eV": {"r2SCAN": 0.22}}]}}, "stable_charges_in_HSE06": [0], "charge_transition_levels": [], "parts_alone": {"Ga_Zn": {"stable_charges_in_HSE06": [1], "charge_transition_levels": []}, "Na_Zn": {"stable_charges_in_HSE06": [-1], "charge_transition_levels": []}}, "states": [{"method": "HSE06", "charge": 1, "stable_for_fermi_levels_eV": null, "net_spin_μB": 1, "structure": "One Ga lies on a 4-fold site of Zn, with 4 O at 1.82 to 1.87 Å. One Na lies on a 4-fold site of Zn, with 4 O at 2.15 to 2.23 Å. Those two atoms are 3.28 Å apart. Its largest moments, in μB, are 0.53 on O.", "energy_eV": {"HSE06": 1367.32}, "of_which_Kumagai_Oba_correction_eV": 0.133}, {"method": "HSE06", "charge": 0, "stable_for_fermi_levels_eV": [0.0, 2.53], "net_spin_μB": 0, "structure": "One Ga lies on a 4-fold site of Zn, with 4 O at 1.82 to 1.87 Å. One Na lies on a 4-fold site of Zn, with 4 O at 2.16 to 2.22 Å. Those two atoms are 3.29 Å apart.", "energy_eV": {"HSE06": 1367.147}, "of_which_Kumagai_Oba_correction_eV": 0, "nearest_atoms": ["Ga -1.64 0.00 0.00", "Na 1.64 0.00 0.00", "O -0.24 -0.97 -0.64", "O -1.63 1.77 -0.58", "O -3.20 -0.86 -0.58", "O -1.63 0.01 1.87", "O 3.41 -1.03 -0.68", "O 1.61 2.07 -0.67", "O 1.61 0.02 2.19"]}], "search": {"charges_tried": [-2, -1, 0, 1, 2], "r2SCAN_relaxations_in_the_small_cell": 246, "r2SCAN_relaxations_in_the_main_cell": 5, "HSE06_relaxations": 9}, "host_crystal": {"lattice": "relaxed in r²SCAN", "primitive_cell_Å": ["3.2351 0.0000 0.0000", "-1.6176 2.8017 0.0000", "0.0000 0.0000 5.2112"], "atoms_Å": ["Zn 0.0000 1.8678 5.2096", "Zn 1.6176 0.9339 2.6040", "O 0.0000 1.8678 1.9767", "O 1.6176 0.9339 4.5823"], "static_permittivity_in_r2SCAN_xx_yy_zz": [8.8, 8.8, 9.7], "supercells": {"small": {"atoms": 72, "nearest_image_Å": 10}, "main": {"atoms": 140, "nearest_image_Å": 12.4, "matrix": [[2, 4, -1], [1, -3, -1], [-4, -3, -1]], "k_point": [0.23, -0.23, 0.25]}, "large": {"atoms": 280, "nearest_image_Å": 16}}}, "notes_on_the_results": {"notes_with_values_in_HSE06_unless_they_name_another_method": ["Na_Zn(+1) has a state whose carrier is too diffuse for this cell (37% of it is on the far half of the atoms), which isn't counted. As the cell gives it, it would be stable by up to 0.08 eV, so a level near that band may be missing.", "Na_Zn(0) has a state whose carrier is too diffuse for this cell (36% of it is on the far half of the atoms), which isn't counted. As the cell gives it, it would be stable by up to 0.20 eV, so a level near that band may be missing.", "HSE06 localised no hole on Na_Zn, so a deep level is probably missing. Published DFT with a correction for holes (Lany and Zunger, 2009, arXiv:0905.0018) puts the hole on one O, and (0/-1) at 0.79 eV above the valence band. If so, bindings between neutral defects or at a Fermi level under that one may be off by up to that much."]}, "run_times": ["search of many r²SCAN relaxations, four at a time, in the small cell, 8 runs (72 atoms): 346 to 1,396 s each on 16 vCPUs (AMD EPYC).", "r²SCAN relaxation, in the main cell, 10 runs: 40 to 118 s each on 8 vCPUs (AMD EPYC, Intel Xeon).", "HSE06 band edges, in the primitive cell (4 atoms): 8 s on 32 vCPUs (AMD EPYC).", "r²SCAN band edges, in the primitive cell, 2 runs (4 atoms): 5 to 10 s each on 32 vCPUs (AMD EPYC).", "HSE06 relaxation, in the main cell, 10 runs: 5 to 41 s each on one H100.", "r²SCAN relaxation, in the large cell: 57 s on 32 vCPUs (AMD EPYC).", "r²SCAN relaxation, in the large cell: 5 s on one H100.", "PBE0 relaxation, in the main cell, 3 runs: 5 to 21 s each on one H100.", "PBE0 band edges, in the primitive cell (4 atoms): 7 s on 32 vCPUs (AMD EPYC)."]}